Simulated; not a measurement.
{"formula": "Tl2CeBr2Cl4", "space_group": "C2/m", "property": "effective masses", "method": {"name": "r²SCAN+rVV10 without spin–orbit coupling or phonons, as the bare bands' conductivity masses, averaged over each edge's carriers at 300 K", "program": "The DFT code and BoltzTraP2 26.3.1"}, "notes": ["A carrier's mass is the harmonic mean over directions.", "The distance to the next band is the least at one k-point, among the states within 0.1 eV of the edge.", "A density-of-states mass gives the effective density of states at 300 K, and can lie under the conductivity mass where a band isn't parabolic.", "Spin–orbit coupling on its heavy atoms can change the masses markedly.", "Values are capped at 50 mₑ. A heavier mass is only rough, and the interpolation's noise can make it far too light.", "Coordinates of k are in the reciprocal axes of the conventional cell.", "The remaining notes are on the crystal's structure and ground state.", "Without spin–orbit coupling, the gap in r²SCAN+rVV10 of a halide of Tl or Pb is typically about 10% too narrow."], "caution": "Some of these results are doubtful; see the notes after them.", "structure": {"cell": {"a": 13.05, "b": 7.14, "c": 7.408, "beta": 126.08}, "sites": [["Tl", "4i", 0.2393, 0, 0.7687], ["Ce", "2a", 0, 0, 0], ["Br", "4i", 0.2582, 0, 0.3397], ["Cl", "8j", 0.0411, 0.2532, 0.7941]], "relaxed_in": "r²SCAN+rVV10", "starting_structure": "a calculated one from the Alexandria database"}, "values": {"electron_mass_mₑ": "over 50", "electron_masses_by_direction_mₑ": {"at 3° from [10−1]": "over 50", "across that direction": "over 50"}, "electron_density_of_states_mass_mₑ": 39, "effective_density_of_conduction_states_at_300_K_per_cm3": 6e+21, "conduction_bottom_at": "zone-boundary point k = (0.5, 0.5, −0.5)", "distance_to_the_next_conduction_band_eV": 0.16, "hole_mass_mₑ": 2.3, "hole_masses_by_direction_mₑ": {"along b": 1.3, "at 3° from the normal to the bc plane": 2.3, "at 3° from c": 8.0}, "hole_density_of_states_mass_mₑ": 4.5, "effective_density_of_valence_states_at_300_K_per_cm3": 2.4e+20, "valence_top_at": "zone-boundary point k = (0.5, 0.5, −0.5)", "distance_to_the_next_valence_band_eV": 0.16}, "ground_state": {"method": "r²SCAN+rVV10", "program": "dft", "energy_above_hull_meV_per_atom": 44, "magnetic_order": "none"}, "notes_on_the_results": {"notes": ["Electrons, whose edge lies at the zone-boundary point k = (0.5, 0.5, −0.5): 670 mₑ at 3° from [10−1] and 1200 across that direction, with a harmonic mean of 950. Their density-of-states mass, with all bands and valleys, is 38.6 mₑ. At the edge's own wavevector, the next band lies 0.18 eV higher. Among the states within 0.1 eV of the edge, that vertical distance falls to about 0.16 eV.", "The conduction band may be cerium's 4f, which r²SCAN misplaces.", "The remaining notes are on the crystal's structure and ground state.", "The crystal's relaxation moved far from the starting structure."], "on_the_method": {"known_error": "We have no test on bands as narrow as its electrons', whose masses depend strongly on the functional, and whose real carriers often hop as small polarons."}}, "run_times": {"this_property": ["r²SCAN+rVV10 single point with band energies, 5 runs (9 atoms, 36 k-points): from 4 s (bands at 58 k-points) to 17 s (bands at 320 k-points) on 16 vCPUs, summing to 57 s.", "r²SCAN+rVV10 single point with band energies (9 atoms, 36 k-points, bands at 1 k-point): 11 s on 4 vCPUs (Intel Xeon).", "BoltzTraP2, band interpolation and Boltzmann transport (9 atoms, 10 bands, 571 irreducible k-points): 8 s on 4 vCPUs (Intel Xeon).", "Together these used 16 vCPU-minutes."]}}